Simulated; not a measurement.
{"formula": "Tl3PbCl5", "space_group": "P4_1", "property": "band gap under pressure", "method": {"name": "r²SCAN+rVV10, from cells of slightly less and more volume with the shape and atoms relaxed, at 0 K", "program": "dft", "known_error": "In our tests of r²SCAN on nine mostly stiff crystals without moments, the gap's dE/d ln V was on average 1.0 eV from the measured one and its dE/dP 7 meV per GPa, though a soft crystal's error per GPa can be many times that."}, "notes": ["The slopes leave out spin–orbit coupling, which can change them.", "The remaining notes are on the crystal's structure and ground state.", "Without spin–orbit coupling, the gap in r²SCAN+rVV10 of a halide of Tl or Pb is typically about 10% too narrow.", "With spin–orbit coupling a gap in r²SCAN+rVV10 is usually too narrow, so it needn't be nearer the real one than the gap without."], "caution": "The crystal's structure or ground state is in some doubt; see the notes after the results.", "values": {"gap_slope_with_pressure_meV_per_GPa": -108, "gap_slope_with_log_volume_eV": 2.8, "least_direct_gap_slope_with_log_volume_eV": 2.8, "hydrostatic_bulk_modulus_GPa": 26.0}, "structure": {"cell": {"a": 8.372, "c": 14.654}, "sites": [["Tl", "4a", -0.0007, 0.1819, 0], ["Tl", "4a", 0.1245, 0.3194, 0.5804], ["Tl", "4a", 0.1835, 0.3679, 0.2694], ["Pb", "4a", 0.2975, 0.5025, 0.8446], ["Cl", "4a", 0.0154, 0.3348, 0.7988], ["Cl", "4a", 0.0385, 0.8055, 0.9018], ["Cl", "4a", 0.1762, 0.6515, 0.6716], ["Cl", "4a", 0.1914, 0.4846, 0.0526], ["Cl", "4a", 0.3664, 0.5182, 0.4555]], "relaxed_in": "r²SCAN+rVV10", "starting_structure": "a measured one from the Crystallography Open Database"}, "ground_state": {"method": "r²SCAN+rVV10", "program": "dft", "energy_above_hull_meV_per_atom": 5, "band_gap_eV": 3.45, "band_gap_with_spin_orbit_eV": 2.93, "magnetic_order": "none"}, "notes_on_the_results": {"notes": ["With 2% less and more volume (steps of 0.02 in ln V), and the shape and atoms relaxed, the pressure changes by +0.55 and −0.49 GPa, which is a bulk modulus of 26.0 GPa. Each 1% of volume changes a by 0.34% and c by 0.32%.", "The r²SCAN+rVV10 gap changes by −55 meV when squeezed and by +57 meV when stretched, so dE/d ln V is 2.80 eV and dE/dP is −107.6 meV per GPa.", "The gap stays direct, so the least direct gap has nearly the same slope.", "The remaining notes are on the crystal's structure and ground state.", "Another structure of this formula, one from the Materials Project in space group P2_12_12_1, lies 5 meV per atom below the crystal.", "The ground state's band edges weren't searched for again with spin–orbit coupling, so its gap with that may be too wide."]}, "run_times": {"this_property": ["r²SCAN+rVV10 relaxation in a fixed cell, 5 runs (36 atoms, 75 k-points): from 80 s (1 step) to 3.8 min (4 steps) on 16 vCPUs (Intel Xeon), summing to 13 min.", "r²SCAN+rVV10 single point with band energies, 3 runs (36 atoms, 8 k-points, bands at 24 k-points): 50 to 78 s each on 16 vCPUs (Intel Xeon), summing to 3.0 min.", "Together these used 4.3 vCPU-hours."]}}